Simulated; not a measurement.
{"formula": "TbB4", "space_group": "P4/mbm", "property": "relaxed structure and ground state", "method": {"name": "AM05", "program": "VASP 6.6.1", "in_general": "The crystal is relaxed with density functional theory in VASP, a plane-wave PAW code, using AM05, a GGA functional, with spin. DFT starts from a learned potential's guess (PET-MAD or PET-OMat) where that lies near the starting structure, and from the starting structure too where the guess goes far. A few collinear magnetic orders are tried wherever a moment survives, and the relaxation keeps the starting symmetry unless such an order lowers it. All this is at 0 K, for perfectly ordered crystals, without zero-point energy, spin–orbit coupling, a Hubbard U or long-range dispersion forces. VASP gives the energies, forces and stresses, and our own optimiser moves the atoms and the cell, with the stress corrected for the finite cutoff.", "caveats": ["Holding 4f in the core can leave false steps in formation energy against La and Lu, which keep it in the valence. We haven't measured them in AM05. A frozen 4f shell overstates the lanthanides' contraction. In our r²SCAN tests against measured cells, insulators' volumes were typically 2% too large with Pr or Nd and 1 to 2% too small with Dy to Tm, against 0.5% too large with Y, La or Lu.", "Our PAW files hold the 4f electrons of Tb in the core, as those of a trivalent ion, so its 4f moments and levels are left out unless a method treats that shell by name."]}, "notes": ["Tb is calculated as trivalent, with its 4f electrons held in the core, so their moment and levels are left out.", "Holding 4f in the core can leave false steps in formation energy against La and Lu, which keep it in the valence. We haven't measured them in AM05. A frozen 4f shell overstates the lanthanides' contraction. In our r²SCAN tests against measured cells, insulators' volumes were typically 2% too large with Pr or Nd and 1 to 2% too small with Dy to Tm, against 0.5% too large with Y, La or Lu."], "values": {"volume_Å3_per_atom": 9.97, "density_g_per_cm3": 6.73, "formation_energy_eV_per_atom": -0.622, "band_gap_eV": 0.0, "magnetic_order_without_4f_moments": "none"}, "structure": {"cell": {"a": 7.067, "c": 3.993}, "sites": [["Tb", "4g", 0.1834, 0.6834, 0], ["B", "4e", 0, 0, 0.2032], ["B", "4h", 0.413, 0.913, 0.5], ["B", "8j", 0.0389, 0.1762, 0.5]], "relaxed_in": "AM05", "starting_structure": "a measured one from the Crystallography Open Database", "before_relaxation": {"space_group": "P4/mbm", "cell": {"a": 7.12, "c": 4.031}, "sites": [["Tb", "4g", 0.183, 0.683, 0], ["B", "4e", 0, 0, 0.207], ["B", "4h", 0.418, 0.918, 0.5], ["B", "8j", 0.044, 0.176, 0.5]]}}, "measured": ["Measured at an unlisted temperature: a = 7.120 Å and c = 4.031 Å (Elf et al., Solid State Communications, 1981; COD 1511519). The relaxed volume is 2.4% smaller. In the measured cell, the relaxed fractional coordinates put every atom within 0.05 Å of its measured place."], "notes_on_the_results": {"notes": ["Relaxed TbB₄: space group P4/mbm, 20 atoms in the primitive cell, 9.97 Å³ per atom, 6.73 g/cm³", "Neighbours: Tb has 18 B at 2.71 to 3.04 Å and 5 Tb (4 at 3.66 and 1 at 3.67 Å). B1 has 5 B (1 at 1.62 and 4 at 1.74 Å) and 4 Tb at 2.71 Å. B2 has 3 B (2 at 1.71 and 1 at 1.74 Å) and 6 Tb (4 at 2.85 and 2 at 3.04 Å). B3 has 5 B (1 at 1.71, 2 at 1.74 and 2 at 1.80 Å) and 4 Tb (2 at 2.73 and 2 at 2.80 Å).", "Formation energy: −0.622 eV per atom, from hcp Tb (space group P6_3/mmc) and α-rhombohedral B (space group R-3m).", "Magnetism: no moments survive from a start with parallel spins. Tb's 4f moment is left out, since its 4f electrons are held in the core.", "Band gap (AM05): none, so it is a metal. Its electrons could fill whole bands, but these overlap the next by at least 0.85 eV. The density of states at the Fermi level, averaged over about 0.1 eV, is 0.09 per eV per atom."]}, "run_times": {"this_calculation": ["VASP, AM05 single point, 2 runs (20 atoms): 34 s (24 k-points, spin-polarised, light settings) and 40 s (224 k-points) on 32 vCPUs (AMD EPYC).", "The learned potential PET-OMat, finite-difference Hessian to precondition DFT's relaxation, 2 runs (20 atoms): 15 s each on 4 vCPUs (AMD EPYC).", "VASP, AM05 relaxation, 2 runs (20 atoms, 3 steps): 40 s (90 k-points) and 59 s (224 k-points) on 32 vCPUs (AMD EPYC).", "VASP, AM05 single point with band energies (20 atoms, 216 k-points, bands at 74 k-points): 43 s on 32 vCPUs (AMD EPYC).", "Together these used 2.0 vCPU-hours."]}}